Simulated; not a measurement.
{"formula": "Na2Mo3Te3O16", "space_group": "C2", "property": "refractive index and optical absorption", "method": {"name": "r²SCAN by independent particles, moved to HSE06's gap, without excitons, local fields, phonons or spin–orbit coupling", "program": "dft", "known_error": "In our tests on 54 crystals with direct gaps over 1.2 eV, it missed the refractive index measured below the gap by 3% on average, while Abbe numbers were about a quarter too high, and absorption near the edge was often only half the measured."}, "notes": ["If p, d or f levels of Te form a band edge, spin–orbit coupling mixes them, which can brighten a weak or forbidden transition, though not one that parity forbids.", "The onsets share the error of HSE06's gap. In our tests on 25 oxides of early transition metals to which it gave 2 to 4 eV, HSE06 missed the measured gap, mostly an edge of absorption, by 0.4 eV on average, and was usually too wide.", "Coordinates of k are in the reciprocal axes of the conventional cell.", "The remaining notes are on the crystal's structure and ground state.", "The gap in r²SCAN is typically 20 to 30% too narrow, by our tests."], "values": {"refractive_index_at_long_wavelengths": 2.13, "electronic_permittivity": 4.52, "refractive_index_at_589_nm": 2.2, "refractive_index_at_589_nm_by_polarisation": {"along b": 2.14, "at 5° from c": 2.23, "nearly perpendicular to the bc plane": 2.24}, "birefringence_at_long_wavelengths": 0.082, "birefringence_at_589_nm": 0.093, "abbe_number": 19, "onset_of_direct_absorption_at_1_per_μm_eV": 3.85, "onset_above_band_gap_eV": 0.13, "onset_of_direct_absorption_at_10_per_μm_eV": 4.32, "direct_absorption_at_589_nm_per_μm": 0, "efficiency_of_an_ideal_solar_cell_0.5_μm_thick_by_direct_absorption_percent": 0.2}, "structure": {"cell": {"a": 10.382, "b": 11.29, "c": 7.301, "beta": 127.9}, "sites": [["Na", "2a", 0, 0, 0], ["Na", "2b", 0, 0.3991, 0.5], ["Mo", "2a", 0, 0.4961, 0], ["Mo", "4c", 0.227, 0.6572, 0.4795], ["Te", "2b", 0, 0.9078, 0.5], ["Te", "4c", 0.2194, 0.7454, 1.0005], ["O", "4c", 0.0274, 0.6504, 0.8388], ["O", "4c", 0.0529, 0.4028, 0.8673], ["O", "4c", 0.0629, 0.1595, 0.3244], ["O", "4c", 0.0977, 0.8863, 0.8427], ["O", "4c", 0.1622, 0.794, 0.5693], ["O", "4c", 0.1871, 0.5541, 0.6126], ["O", "4c", 0.2153, 0.5432, 0.2643], ["O", "4c", 0.2416, 0.7848, 0.2656]], "relaxed_in": "r²SCAN", "starting_structure": "a measured one from the Crystallography Open Database"}, "ground_state": {"method": "r²SCAN", "program": "dft", "energy_above_hull_meV_per_atom": 9, "magnetic_order": "none"}, "notes_on_the_results": {"notes": ["Every transition is moved up by 0.94 eV, which makes the least direct gap 3.80 eV, as in HSE06. The band gap in HSE06 is 3.72 eV, and without phonons nothing is absorbed between the two.", "The transition across r²SCAN's least direct gap, at the zone-boundary point k = (0, 0, 0.5), is weak: its Kane energy 2|p|²/m is 0.08 eV, as a mean over polarisations. The first transition at that point whose mean Kane energy is 1 eV or more lies 1.61 eV higher.", "The polarisations' onsets lie close together: their spread, from where one reaches 1 per μm to where all do, is 0.07 eV.", "Up to 11 eV, the mean ε₂, smoothed, has a peak of 6.6 at 5.7 eV."]}, "run_times": {"this_property": ["HSE06 single point with band energies (24 atoms, 32 k-points, bands at 4 k-points): 81 s on 16 vCPUs (AMD EPYC).", "r²SCAN single point with independent-particle optics, 2 runs (24 atoms, 60 k-points): 82 s (1 k-point for the optics, 53 empty bands) and 15 min (88 empty bands) on 4 vCPUs (AMD EPYC).", "Together these used 88 vCPU-minutes."]}}